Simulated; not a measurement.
{"material": "amorphous SiO₂/largely crystalline HfO₂ with an oxide layer of 75% Pb and 25% V", "family": "dipole layers between amorphous silica and largely crystalline hafnia", "design": {"dopant": "Pb", "codopant": "V", "share": 25}, "added_cations_1e14_per_cm2": {"Pb": 5.44, "V": 1.81}, "method": "Learned potentials made this structure. NEP89 quenched the two films, and PET-MAD relaxed them, and then, with every mass set to 25 u, melted the middle of the stack at 5000 K, held it at 3200 K for 4.5 ps, cooled it to 1400 K in 9 ps and then to 100 K, and relaxed it. r²SCAN at 500 eV (PAW, Γ point, dipole correction) then relaxed it for up to 12 steps, towards 0.12 eV/Å. Atoms tagged 0 stayed where the potentials put them, and those tagged 2 moved as one body. The undoped stacks' and crystalline oxides' values were calculated beforehand in the DFT code, with the same PAW files. A threshold shift is the vacuum step of a blank, which is the same stack with a layer of HfO₂, less this stack's.", "check_against_measurements": "This method missed its check: for six elements, differences between mean shifts were 0.32 V off, where 0.25 was allowed and predicting no change gives 0.44. That supports a large change's direction, and not its size. The other quantities are unchecked. No measured shift was compared for Pb. No measured shift was compared for V.", "limits": "There is no silicon channel, gate metal or fixed charge, and the layer was put at the interface by hand. The potentials have no explicit long-range electrostatics. PET-MAD's energies favour large dipoles more than r²SCAN's do, so it probably exaggerates differences between layers. The slab's free faces can set its gap. The melt's height is fixed by an assumed volume for each oxide, which the added thickness mostly repeats.", "note": "This is one small glass. Its step scatters from glass to glass by 0.6 to 1.2 V, depending on the layer, so only the mean of many is a prediction. A state's shares are as the DFT code divides it among the atoms, and another division would give other shares.", "zero_of_the_shifts": "The blank only adds HfO₂ to HfO₂, which should shift nothing, yet its vacuum step lies 0.26 ± 0.05 V from that of the stack with no layer, for an unknown cause. So the zero of these shifts is unsure by about that much, and those from the blank were mostly more negative than the measured ones.", "threshold_shift_of_all_cells_V": {"mean": -0.784, "standard_error": 0.07, "cells": 127, "mean_from_the_stack_with_no_layer": -0.523}, "r2SCAN": {"vacuum_step_hafnia_less_silica_eV": -0.119, "slab_gap_eV": 1.962, "highest_filled_state_shares": {"O": 0.95, "Si": 0.0, "Hf": 0.05, "V": 0.0, "Pb": 0.0}, "lowest_empty_state_shares": {"O": 0.23, "Si": 0.0, "Hf": 0.04, "V": 0.73, "Pb": 0.0}, "threshold_shift_V": -1.374, "largest_force_left_eV_per_angstrom": 0.041, "dopants": {"Pb": {"effective_coordination_number": 3.38, "oxygen_bond_angstrom": 2.352, "share_of_its_oxygens_on_Si": 0.31, "share_of_its_oxygens_on_Hf": 0.56}, "V": {"effective_coordination_number": 4.1, "oxygen_bond_angstrom": 1.742, "share_of_its_oxygens_on_Si": 0.0, "share_of_its_oxygens_on_Hf": 0.78}}, "Si_O_Si_bridges": 44, "oxygens_on_one_Si": 7, "O_O_bonds": 0}, "HSE06_on_that_structure": {"vacuum_step_hafnia_less_silica_eV": -0.154, "slab_gap_eV": 3.219}, "structure_from_the_learned_potentials": {"cell_angstrom": [10.5, 10.5, 30.0], "elements": "O Si Si O O Si Si O O Si O O Si O O O O O Si O O O O O O O O O Si O O Si O O O Si Si O O O Si O O O Si O O Si O O Si Si Si O Si O O O O Si O O Si Si Si O Si Si O O O O Hf Hf O Hf Hf O O O Hf Hf O O O O O O O O O O Hf O O O Hf Hf Hf O O O O O O Hf O Hf O O O O O O O O O Hf Hf Hf O O O Hf O O O Hf O O Hf Hf Hf O O Hf O O Hf O O Hf O Hf O O O O V O Pb Pb O Pb O Pb O O Pb V O Pb O", "tags": "1000101111101001001100001010101011101111000010000101110001101010001001101211121122121222121222211212211122211212112222212111111212112122221111221111111111111111111", "positions_angstrom": [[0.043, 0.147, 10.082], [2.773, 7.508, 6.236], [5.548, 6.995, 7.04], [3.584, 1.217, 7.981], [2.598, 0.874, 10.299], [3.217, 6.475, 8.746], [0.085, 4.267, 10.379], [0.711, 2.788, 10.12], [4.805, 10.008, 9.728], [6.193, 9.819, 10.611], [8.249, 2.432, 9.514], [2.497, 7.604, 7.835], [2.075, 2.017, 13.325], [8.548, 8.969, 6.078], [0.393, 4.509, 6.814], [1.03, 7.535, 12.369], [6.854, 7.806, 7.552], [10.115, 5.268, 9.177], [4.006, 0.907, 9.489], [6.683, 8.409, 11.166], [9.142, 8.653, 8.648], [6.147, 5.694, 6.278], [2.276, 0.732, 5.848], [8.913, 0.657, 7.615], [1.319, 5.219, 11.053], [10.33, 0.14, 5.47], [1.028, 1.219, 12.304], [8.212, 4.478, 7.522], [1.08, 1.264, 10.669], [4.796, 1.503, 5.698], [9.241, 4.109, 11.272], [2.027, 4.667, 6.768], [2.92, 6.917, 10.285], [8.139, 10.408, 13.309], [4.945, 2.142, 9.974], [0.05, 9.358, 9.068], [5.26, 3.708, 9.739], [5.906, 0.29, 11.891], [6.072, 1.508, 14.11], [8.224, 4.115, 19.154], [6.69, 4.342, 6.979], [7.545, 0.778, 5.354], [4.416, 7.71, 6.084], [2.776, 3.269, 6.358], [6.983, 0.964, 12.882], [5.593, 3.934, 8.121], [2.401, 5.958, 5.8], [9.656, 5.201, 7.63], [9.346, 6.672, 7.019], [7.702, 2.247, 12.176], [8.824, 0.057, 6.083], [2.955, 4.689, 11.736], [1.429, 7.116, 10.919], [0.694, 8.077, 9.861], [1.202, 10.078, 6.176], [2.55, 5.073, 8.256], [4.798, 6.534, 8.4], [8.278, 6.216, 17.939], [3.984, 4.47, 10.463], [6.364, 1.635, 6.111], [6.592, 4.097, 10.6], [6.475, 1.238, 7.694], [7.917, 3.21, 10.917], [3.366, 1.736, 6.465], [7.773, 1.135, 8.677], [0.888, 9.844, 7.766], [4.634, 0.972, 14.678], [8.456, 7.984, 7.344], [6.737, 3.186, 5.866], [3.348, 5.747, 12.829], [7.406, 0.007, 9.756], [1.851, 8.677, 5.582], [4.787, 8.634, 20.458], [4.577, 2.211, 24.22], [6.809, 2.068, 20.208], [8.078, 9.113, 20.507], [0.849, 8.518, 20.467], [2.826, 1.063, 24.644], [6.349, 3.2, 17.118], [2.85, 4.089, 16.14], [2.824, 10.129, 23.116], [6.329, 10.127, 23.115], [2.565, 9.726, 17.081], [4.576, 3.464, 22.638], [6.823, 7.544, 20.118], [6.329, 8.754, 24.585], [9.827, 8.753, 24.596], [8.088, 8.716, 22.633], [4.053, 6.889, 20.328], [2.824, 6.315, 24.645], [9.458, 2.318, 20.46], [4.577, 0.74, 22.829], [9.824, 4.873, 23.121], [8.076, 5.992, 22.825], [6.328, 1.062, 24.643], [5.874, 7.512, 16.745], [8.2, 6.011, 20.044], [4.576, 7.462, 24.217], [4.378, 3.253, 17.359], [1.068, 8.716, 22.633], [8.079, 3.466, 22.636], [9.886, 10.046, 21.012], [2.82, 9.641, 20.682], [9.499, 7.556, 20.378], [1.076, 0.743, 22.828], [2.823, 4.875, 23.123], [4.575, 5.989, 22.83], [10.006, 0.924, 18.99], [6.309, 9.958, 21.016], [6.328, 3.504, 24.591], [1.334, 1.565, 19.972], [8.079, 0.743, 22.824], [9.8, 4.847, 21.007], [6.838, 4.747, 20.998], [1.075, 3.464, 22.641], [2.822, 8.755, 24.584], [6.326, 6.314, 24.643], [8.079, 2.21, 24.218], [6.326, 4.876, 23.12], [2.879, 5.663, 19.372], [4.578, 8.714, 22.633], [1.227, 2.304, 14.657], [9.943, 4.092, 16.233], [8.19, 4.0, 17.167], [8.344, 7.935, 15.573], [0.883, 1.425, 17.456], [8.738, 1.997, 17.67], [8.078, 7.462, 24.216], [4.27, 5.069, 18.148], [9.822, 3.502, 24.594], [4.297, 8.819, 16.648], [1.123, 3.26, 16.686], [1.073, 7.463, 24.217], [8.415, 10.107, 18.815], [9.823, 6.31, 24.645], [9.827, 10.124, 23.118], [9.826, 1.059, 24.646], [1.074, 5.99, 22.829], [2.629, 0.301, 18.833], [0.71, 9.404, 14.787], [0.714, 9.7, 18.855], [0.853, 3.449, 20.503], [2.826, 3.504, 24.596], [1.076, 2.209, 24.223], [3.808, 1.889, 18.639], [1.327, 4.125, 18.614], [3.399, 1.093, 13.578], [2.524, 4.563, 20.973], [7.466, 6.866, 16.476], [4.542, 9.486, 18.632], [0.875, 8.183, 16.773], [4.189, 5.591, 14.967], [7.349, 5.369, 15.685], [8.257, 8.244, 12.763], [2.555, 3.28, 12.409], [9.967, 0.654, 15.019], [4.821, 9.903, 15.089], [1.546, 7.146, 19.212], [6.701, 0.937, 17.981], [7.859, 3.191, 20.692], [4.246, 1.811, 15.945], [2.458, 8.805, 13.595], [3.115, 7.484, 15.665]]}, "structure_after_r2SCAN": {"cell_angstrom": [10.5, 10.5, 30.0], "elements": "O Si Si O O Si Si O O Si O O Si O O O O O Si O O O O O O O O O Si O O Si O O O Si Si O O O Si O O O Si O O Si O O Si Si Si O Si O O O O Si O O Si Si Si O Si Si O O O O Hf Hf O Hf Hf O O O Hf Hf O O O O O O O O O O Hf O O O Hf Hf Hf O O O O O O Hf O Hf O O O O O O O O O Hf Hf Hf O O O Hf O O O Hf O O Hf Hf Hf O O Hf O O Hf O O Hf O Hf O O O O V O Pb Pb O Pb O Pb O O Pb V O Pb O", "tags": "1000101111101001001100001010101011101111000010000101110001101010001001101211121122121222121222211212211122211212112222212111111212112122221111221111111111111111111", "positions_angstrom": [[0.038, 0.163, 10.059], [2.773, 7.508, 6.236], [5.548, 6.995, 7.04], [3.584, 1.217, 7.981], [2.589, 0.88, 10.282], [3.217, 6.475, 8.746], [0.105, 4.281, 10.369], [0.725, 2.814, 10.043], [4.814, 10.034, 9.724], [6.192, 9.833, 10.632], [8.25, 2.447, 9.488], [2.497, 7.604, 7.835], [2.028, 2.136, 13.244], [8.548, 8.969, 6.078], [0.393, 4.509, 6.814], [1.033, 7.568, 12.361], [6.854, 7.806, 7.552], [10.115, 5.268, 9.177], [4.01, 0.925, 9.497], [6.665, 8.444, 11.222], [9.142, 8.653, 8.648], [6.147, 5.694, 6.278], [2.276, 0.732, 5.848], [8.913, 0.657, 7.615], [1.32, 5.267, 11.023], [10.33, 0.14, 5.47], [0.984, 1.308, 12.247], [8.212, 4.478, 7.522], [1.073, 1.297, 10.623], [4.796, 1.503, 5.698], [9.269, 4.109, 11.261], [2.027, 4.667, 6.768], [2.919, 6.941, 10.271], [8.09, 10.518, 13.343], [4.931, 2.175, 9.978], [0.05, 9.358, 9.068], [5.27, 3.734, 9.738], [5.89, 0.354, 11.87], [6.014, 1.682, 14.029], [8.187, 4.429, 18.932], [6.69, 4.342, 6.979], [7.545, 0.778, 5.354], [4.416, 7.71, 6.084], [2.776, 3.269, 6.358], [6.945, 1.047, 12.865], [5.593, 3.934, 8.121], [2.401, 5.958, 5.8], [9.656, 5.201, 7.63], [9.346, 6.672, 7.019], [7.702, 2.294, 12.143], [8.824, 0.057, 6.083], [2.978, 4.764, 11.687], [1.431, 7.131, 10.92], [0.696, 8.082, 9.851], [1.202, 10.078, 6.176], [2.55, 5.073, 8.256], [4.798, 6.534, 8.4], [8.261, 6.537, 17.694], [4.005, 4.535, 10.414], [6.364, 1.635, 6.111], [6.614, 4.137, 10.57], [6.475, 1.238, 7.694], [7.932, 3.241, 10.887], [3.366, 1.736, 6.465], [7.773, 1.135, 8.677], [0.888, 9.844, 7.766], [4.577, 1.144, 14.595], [8.456, 7.984, 7.344], [6.737, 3.186, 5.866], [3.365, 5.825, 12.762], [7.41, 0.017, 9.762], [1.851, 8.677, 5.582], [4.756, 8.926, 20.278], [4.545, 2.514, 24.015], [6.776, 2.401, 20.027], [8.045, 9.392, 20.308], [0.815, 8.823, 20.28], [2.794, 1.366, 24.439], [6.288, 3.467, 16.926], [2.812, 4.297, 15.929], [2.792, 10.432, 22.911], [6.297, 10.43, 22.91], [2.504, 10.01, 16.895], [4.544, 3.767, 22.433], [6.793, 7.831, 19.902], [6.297, 9.057, 24.38], [9.795, 9.056, 24.391], [8.056, 9.019, 22.428], [4.059, 7.171, 20.083], [2.792, 6.618, 24.44], [9.42, 2.633, 20.24], [4.545, 1.043, 22.624], [9.792, 5.176, 22.916], [8.044, 6.295, 22.62], [6.296, 1.365, 24.438], [5.841, 7.767, 16.563], [8.174, 6.313, 19.818], [4.544, 7.765, 24.012], [4.331, 3.504, 17.194], [1.036, 9.019, 22.428], [8.047, 3.769, 22.431], [9.848, 10.344, 20.805], [2.778, 9.934, 20.489], [9.484, 7.844, 20.16], [1.044, 1.046, 22.622], [2.791, 5.178, 22.918], [4.543, 6.292, 22.625], [9.957, 1.216, 18.812], [6.284, 10.252, 20.8], [6.296, 3.807, 24.386], [1.287, 1.866, 19.781], [8.047, 1.046, 22.619], [9.75, 5.13, 20.798], [6.815, 5.058, 20.784], [1.043, 3.768, 22.436], [2.79, 9.058, 24.379], [6.294, 6.617, 24.438], [8.047, 2.513, 24.013], [6.294, 5.179, 22.915], [2.85, 5.964, 19.157], [4.546, 9.017, 22.428], [1.169, 2.5, 14.537], [9.884, 4.35, 16.013], [8.137, 4.257, 16.96], [8.262, 8.157, 15.261], [0.837, 1.714, 17.285], [8.682, 2.28, 17.482], [8.046, 7.765, 24.011], [4.196, 5.368, 17.876], [9.79, 3.805, 24.389], [4.209, 9.029, 16.542], [1.065, 3.54, 16.502], [1.041, 7.766, 24.012], [8.386, 10.375, 18.606], [9.791, 6.613, 24.44], [9.795, 10.427, 22.913], [9.794, 1.362, 24.44], [1.042, 6.293, 22.624], [2.58, 0.605, 18.65], [0.596, 9.625, 14.618], [0.674, 10.0, 18.67], [0.824, 3.753, 20.309], [2.794, 3.808, 24.391], [1.044, 2.512, 24.018], [3.767, 2.193, 18.518], [1.287, 4.42, 18.41], [3.343, 1.212, 13.498], [2.489, 4.883, 20.762], [7.412, 7.115, 16.249], [4.498, 9.77, 18.452], [0.789, 8.449, 16.666], [4.175, 5.848, 14.914], [7.261, 5.614, 15.484], [8.375, 8.364, 12.788], [2.543, 3.348, 12.294], [9.883, 0.887, 14.944], [4.782, 10.079, 14.988], [1.543, 7.468, 19.004], [6.648, 1.21, 17.839], [7.837, 3.517, 20.504], [4.171, 2.007, 15.838], [2.379, 8.997, 13.519], [2.999, 7.701, 15.592]]}, "run_times": ["melt and quench of 2 cells with the learned potential PET-MAD, 64 runs (163 atoms): 3,244 to 5,828 s each on 4 vCPUs (AMD EPYC, Intel Xeon).", "r²SCAN relaxation, 127 runs (163 atoms): 108 to 819 s each on 16 vCPUs (AMD EPYC, Intel Xeon).", "HSE06 single point, 4 runs (163 atoms): 756 to 891 s each on 16 vCPUs (AMD EPYC)."]}